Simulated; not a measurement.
{"formula": "MgSnP2", "space_group": "I-42d", "property": "surface energy and band edges", "of": {"face": "(1 0 1)", "termination": "half a plane of P, with Mg at 0.66 Å, P at 1.33 Å and Sn at 1.97 Å beneath it as cut"}, "method": {"name": "r²SCAN on a slab, with HSE06 for the band edges that are marked so", "program": "dft", "known_error": "In our tests on ten faces, ionisation energies were on average 0.4 eV off in HSE06 and 0.8 in r²SCAN, and up to 1.1 and 1.7 too low (MgO), and seven faces' affinities 0.3 and 0.4 eV off on average, and up to 0.9 and 1.2; the surface energy is untested."}, "notes": ["The band edges are the crystal's own, and leave out the face's states in the gap.", "The cut leaves half of one plane on each side, and a face that ends in a whole plane can have very different values.", "The cut breaks 7.9 Mg–P (2.55 Å) and 2.6 Sn–P (2.52 Å) bonds per nm², for the two new faces together.", "The slab is bare and stoichiometric. A learned potential (PET-OMat) chose its cut and starting positions, from which r²SCAN relaxed it, with its middle held. A reconstruction may have been missed.", "The values leave out spin–orbit coupling.", "The remaining notes are on the crystal's structure and ground state.", "The gap in r²SCAN is typically 20 to 30% too narrow, by our tests."], "caution": "Some of these results are doubtful; see the notes after them.", "values": {"surface_energy_J_per_m2": 0.91, "ionisation_energy_eV": 4.95, "electron_affinity_eV": 3.19, "ionisation_energy_hse06_eV": 5.19, "electron_affinity_hse06_eV": 3.09, "gap_at_face_eV": 1.17, "filled_surface_states_above_valence_top_eV": 0.16, "empty_surface_states_below_conduction_bottom_eV": 0.43, "tensile_surface_stress_averaged_over_directions_N_per_m": 2.1, "outer_atoms_move_out_from_slab_middle_A": {"P": -0.4}}, "structure": {"cell": {"a": 5.901, "c": 11.496}, "sites": [["Mg", "4a", 0, 0, 0], ["Sn", "4b", 0, 0, 0.5], ["P", "8d", 0.2537, 0.25, 0.125]], "relaxed_in": "r²SCAN", "starting_structure": "a calculated one from the Materials Project", "slab": {"atoms": 64, "thickness_A": 21.0, "surface_cell": {"a": 5.9, "b": 12.92, "gamma": 90.0}}}, "ground_state": {"method": "r²SCAN", "program": "dft", "energy_above_hull_meV_per_atom": 0, "magnetic_order": "none"}, "notes_on_the_results": {"notes": ["Relaxing forms new P–P bonds of 2.26 Å.", "It moves P atoms by up to 1.3 Å, so the values are of a face that has rearranged, and may no longer end as it was cut.", "Another cut of this face gives 0.88 J/m², as the mean of its two sides."]}, "run_times": {"this_property": ["The learned potential PET-OMat, first guess at the structure, which DFT may not use (8 atoms): 10 s on 4 vCPUs (AMD EPYC).", "The learned potential PET-OMat, screening and relaxations of candidate slabs, 3 runs (at most 128 atoms): from 59 s (1 face) to 4.2 min (13 faces) on 16 vCPUs (AMD EPYC), summing to 6.3 min.", "r²SCAN relaxation in a fixed cell, 8 runs (cell with vacuum): from 18 s (24 atoms, 9 k-points, 7 steps) to 2.2 min (48 atoms, 6 k-points, 12 steps) on 16 vCPUs (AMD EPYC), summing to 7.4 min.", "r²SCAN single point, 10 runs: from 12 s (8 atoms, 54 k-points) to 3.3 min (8 atoms, 1,040 k-points) on 4 vCPUs (Intel Xeon), summing to 11 min.", "r²SCAN single point, 17 runs: from 12 s (16 atoms, 90 k-points) to 3.1 min (64 atoms, 40 k-points, cell with vacuum) on 16 vCPUs (AMD EPYC), summing to 14 min.", "r²SCAN single point with band energies, 4 runs (cell with vacuum): from 39 s (40 atoms, 9 k-points, bands at 20 k-points) to 1.9 min (64 atoms, 8 k-points, bands at 18 k-points) on 16 vCPUs (AMD EPYC), summing to 5.7 min.", "r²SCAN single point with band energies, 2 runs (8 atoms, bands at 1 k-point): 8 s (32 k-points) and 10 s (75 k-points) on 4 vCPUs (Intel Xeon).", "HSE06 single point with band energies (8 atoms, 75 k-points, bands at 3 k-points): 14 s on 16 vCPUs (AMD EPYC).", "HSE06 single point, 4 runs (cell with vacuum): from 1.9 min (24 atoms, 4 k-points) to 22 min (48 atoms, 6 k-points) on 16 vCPUs (AMD EPYC), summing to 51 min.", "Together these used 23 vCPU-hours.", "These runs were for 6 cuts of its faces together."]}}